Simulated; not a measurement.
{"formula": "Pd2CuZn3Ga3", "space_group": "P-62m", "property": "Bader charges", "method": {"name": "r²SCAN, with Bader's analysis of the density", "program": "our DFT code", "known_error": "In our tests on over 100 crystals, our DFT code's and VASP's mean charges of an element differed by 0.01 e in the median, and by about 0.3 e at most, in perchlorates, where our DFT code's match a calculation with all the electrons."}, "notes": ["A Bader charge is not an oxidation state: in a salt it's usually smaller, and in an alloy it also counts how the atoms share the space.", "Our own script averages the atoms' charges, and gives any maximum of the density on a bond between two like atoms of a non-metal or metalloid to those atoms.", "Electrons between the atoms, as in an electride, count as an atom's unless the density has a maximum there."], "structure": {"cell": {"a": 7.189, "c": 2.9}, "sites": [["Pd", "2c", "1/3", "2/3", 0], ["Cu", "1b", 0, 0, 0.5], ["Zn", "3f", 0.2822, 0, 0], ["Ga", "3g", 0.6325, 0, 0.5]], "relaxed_in": "r²SCAN", "starting_structure": "a calculated one from the Alexandria database"}, "values": {"mean_charges_e": {"Pd": -0.67, "Cu": -0.4, "Zn": 0.28, "Ga": 0.29}, "mean_basin_volumes_Å3": {"Pd": 17.7, "Cu": 13.5, "Zn": 12.8, "Ga": 14.2}}, "ground_state": {"method": "r²SCAN", "program": "our DFT code", "energy_above_hull_meV_per_atom": 91, "magnetic_order": "none"}, "run_times": {"this_property": ["Our DFT code, r²SCAN single point with Bader charges (9 atoms, 833 k-points): 40 s on 4 vCPUs (AMD EPYC)."]}}